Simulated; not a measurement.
{"formula": "AgBi2RuO8", "space_group": "Cmmm", "property": "magnetic moments under pressure", "method": {"name": "r²SCAN, from cells of slightly less and more volume with the shape and atoms relaxed, at 0 K", "program": "dft", "known_error": "In our tests of r²SCAN on three strongly magnetic metals, the net moment's fall with pressure was within 12% of the measured one in two of them, but three times too small in YFe₂, and in 29 crystals whose d ln m/d ln V was 1 or more, another meta-GGA found no magnetic order in half, and typically differed by a factor of two in the rest."}, "notes": ["The values leave out spin–orbit coupling.", "The remaining notes are on the crystal's structure and ground state.", "Without a U, r²SCAN can turn an insulating oxide or halide with moments into a metal.", "The magnetic orders were compared without spin–orbit coupling, which is strong on Ru, and can change which is lowest.", "r²SCAN can give a metal moments that are too large, or that the real one lacks, and can choose the wrong order."], "structure": {"cell": {"a": 6.719, "b": 6.762, "c": 6.888}, "sites": [["Ag", "2a", 0, 0, 0], ["Bi", "4l", 0, 0.5, 0.2529], ["Ru", "2d", 0, 0, 0.5], ["O", "4g", 0.3041, 0, 0], ["O", "4h", 0.2912, 0, 0.5], ["O", "8n", 0, 0.1844, 0.2838]], "relaxed_in": "r²SCAN", "starting_structure": "a calculated one from the Alexandria database"}, "values": {"log_moment_slope_with_log_volume": 0.85, "hydrostatic_bulk_modulus_GPa": 144}, "ground_state": {"method": "r²SCAN", "program": "dft", "energy_above_hull_meV_per_atom": 80, "magnetic_order": "antiferromagnetic"}, "notes_on_the_results": {"notes": ["With 2% less and more volume (steps of 0.02 in ln V), and the shape and atoms relaxed, in the same magnetic order, the pressure changes by +3.01 and −2.75 GPa, which is a bulk modulus of 144 GPa. Each 1% of volume changes a by 0.38%, b by 0.44% and c by 0.18%.", "The integral of the spin density's size, which is 0.21 μB per atom, changes by −1.93% when squeezed and by +1.49% when stretched, so d ln m/d ln V is 0.85.", "The remaining notes are on the crystal's structure and ground state.", "The crystal's relaxation began in space group P2/m with 12 atoms in the primitive cell, and ended within 0.03 Å of the higher symmetry of space group Cmmm."]}, "run_times": {"this_property": ["r²SCAN relaxation in a fixed cell, 7 runs (24 atoms, 288 k-points, spin-polarised): from 66 s to 4.0 min (both of those: 2 steps) on 16 vCPUs, summing to 14 min."]}}